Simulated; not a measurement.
{"formula": "Sr3GaP3", "space_group": "Cmce", "property": "large polarons", "method": {"name": "r²SCAN+rVV10, by Fröhlich's model and Feynman's solution of it, from the band masses, the Born charges and the vibrations at Γ, with the response to a field in r²SCAN", "program": "dft", "known_error": "In our tests on six simple semiconductors and halides, the electrons' coupling lay within 20% of the value that follows from measurements in five (listed by Devreese, arXiv:cond-mat/0004497) and was half of it in CuCl (whose measured phonon we took from memory), and holes, edges of d or f bands and compounds of Pb, Bi or Po weren't tested."}, "notes": ["Masses are in electron masses, at the polar phonons' energy from each band edge, and α is the Fröhlich coupling. The model leaves out short-range forces, which can trap a carrier whatever its α."], "caution": "Some of these results are doubtful; see the notes after them.", "structure": {"cell": {"a": 18.733, "b": 6.382, "c": 12.385}, "sites": [["Sr", "8f", 0, 0.1781, 0.1492], ["Sr", "16g", 0.1764, 0.1901, 0.8692], ["Ga", "8d", 0.4138, 0, 0], ["P", "8f", 0, 0.2042, 0.3983], ["P", "16g", 0.1588, 0.2044, 0.6199]], "relaxed_in": "r²SCAN+rVV10", "starting_structure": "a measured one from the Crystallography Open Database"}, "values": {"electron_frohlich_coupling": 1.04, "electron_polaron_binding_meV": 34, "electron_polaron_mass_m_e": 0.65, "hole_frohlich_coupling": 1.21, "hole_polaron_binding_meV": 40, "hole_polaron_mass_m_e": 0.87, "mean_longitudinal_polar_phonon_meV": 33}, "ground_state": {"method": "r²SCAN+rVV10", "program": "dft", "energy_above_hull_meV_per_atom": 0, "magnetic_order": "none"}, "notes_on_the_results": {"notes": ["ε∞ is 7.63 and ε₀ is 16.1, and 1/ε∞ − 1/ε₀, as a mean over directions, is 0.0690. The longitudinal polar modes that screen most lie between 22 and 42 meV.", "Electrons, at Γ: the conductivity mass is 0.53, and α uses ⟨√m⟩² = 0.53. Summed over the polar modes, α is 1.04, and with a mean phonon of 33 meV the length √(ħ/2mω) is 14.9 Å. The polaron is bound by 34.4 meV, and its mass is 0.65.", "Holes, at Γ: the conductivity mass is 0.66, and α uses ⟨√m⟩² = 0.72. Summed over the polar modes, α is 1.21, and with a mean phonon of 33 meV the length √(ħ/2mω) is 12.8 Å. The polaron is bound by 40.2 meV, and its mass is 0.87. With the band's anisotropy, the coupling adds to the polaron's mass, to first order, as α = 1.55 would in a round band. By direction and band, the masses run from about 0.22 to 1.6 or more, so one mass stands for them only roughly.", "Each band within 0.12 eV of an edge is calculated out to 0.4 Å⁻¹ from it, and interpolated smoothly between the calculated directions. The conductivity mass is from the carriers' mean squared speed in those bands, by Boltzmann's weights. Their kT is set to two fifths of the phonons' energy, so that a parabolic band's current would be carried at that energy.", "For the coupling and the range of masses, a band is taken as a parabola in each direction, which understates α and the polaron's mass where it flattens further out. Where it doesn't reach the phonons' energy, the parabola is fitted where it comes nearest to that, and is rough. In the coupling, a split-off band counts by its Boltzmann factor at 300 K, or is left out if it's over 0.04 eV away and flat in some direction. A polaron's mass is the conductivity mass times the factor that Feynman's whole solution gives for the ellipsoid that best fits its band.", "With so narrow a calculated gap, ε∞ and a light band's mass can be far off, and the polarons' values with them.", "The remaining notes are on the crystal's structure and ground state.", "Learned potentials relaxed some other structures of this formula and put them higher, and DFT didn't calculate them, so one may still be lower.", "At its size, the gap in r²SCAN+rVV10 is typically 20 to 40% too narrow, by our tests, and can be under half the real one."]}, "run_times": {"this_property": ["r²SCAN+rVV10 finite-difference Γ-point phonons with their ground state (28 atoms, 45 k-points): 7.4 min on 16 vCPUs (AMD EPYC).", "r²SCAN DFPT permittivity and Born charges with their ground state (28 atoms, 45 k-points, further k-points of its own for the field's response): 3.0 min on 16 vCPUs (AMD EPYC).", "r²SCAN+rVV10 single point with band energies (28 atoms, 45 k-points, bands at 56 k-points): 23 s on 16 vCPUs (AMD EPYC).", "Together these used 2.9 vCPU-hours."]}}